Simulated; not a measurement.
{"formula": "Sn4SbP2", "space_group": "R-3m", "property": "orbital make-up of the electronic states", "method": {"name": "r²SCAN+rVV10, with Löwdin's projections of the states", "program": "our DFT code", "known_error": "In our tests on 61 crystals, our DFT code and VASP agreed within 0.05 eV on a centre and 1 point on a share nine times in ten, but another choice of orbitals often changes a share by 10 to 60% of itself, and typically moves a centre by 0.1 eV, or by 0.3 for an early metal's d and 0.7 for a metal's p."}, "notes": ["Our DFT code projects the states on free atoms' orbitals, made orthogonal by Löwdin's method, and our own script averages over energy, so counts and shares are approximate.", "A shell's centre is the mean energy of the middle 80% of its filled states, over all its element's atoms, and its marks are the means around their 10% and 90% points. Its count includes its share of the bonds, so a formally empty shell has one too.", "Energies are from the Fermi level, and states are counted down to −17 eV. A shell may have gaps between its marks, so its centre is a mean and needn't be a level. Weight in a distant band can pull a mark far out, and the centre too.", "Densities of states are of both spins, and are converged to about 5%, except beside narrow peaks and in dips. Those at the Fermi level are averaged over about 0.1 eV, so beside a steep edge they take in its tail.", "The rest of the states lies in shells that aren't named, such as most elements' outer s, or in no orbital, as between the atoms.", "These states are calculated without spin–orbit coupling, which would split Sb 5p and Sn 5p."], "structure": {"cell": {"a": 4.088, "c": 36.157}, "sites": [["Sn", "6c", 0, 0, 0.1356], ["Sn", "6c", 0, 0, 0.2827], ["Sb", "3a", 0, 0, 0], ["P", "6c", 0, 0, 0.4323]], "relaxed_in": "r²SCAN+rVV10", "starting_structure": "a calculated one from the Open Quantum Materials Database"}, "values": {"filled_shells": {"Sn 5s": {"electrons_per_atom": 1.6, "centre_eV": -6.67, "lower_mark_eV": -10.8, "upper_mark_eV": -1.5}, "Sn 5p": {"electrons_per_atom": 2.1, "centre_eV": null, "lower_mark_eV": null, "upper_mark_eV": -0.8}, "Sb 5s": {"electrons_per_atom": 1.6, "centre_eV": -9.29, "lower_mark_eV": -11.4, "upper_mark_eV": -4.5}, "Sb 5p": {"electrons_per_atom": 3.5, "centre_eV": -3.03, "lower_mark_eV": -7.6, "upper_mark_eV": -0.6}, "P 3p": {"electrons_per_atom": 3.7, "centre_eV": -3.51, "lower_mark_eV": -7.5, "upper_mark_eV": -1.1}}, "states_at_the_fermi_level_per_eV_per_atom": 0.26, "mean_states_per_eV_per_atom_in_ranges_from_the_fermi_level": {"−1.5 to 0 eV": 0.44, "−0.3 to 0 eV": 0.34, "0 to 0.3 eV": 0.26, "0 to 1.5 eV": 0.37}, "shares_at_the_fermi_level_percent": {"Sn 5p": 35, "P 3p": 21, "Sb 5p": 18, "Sn 5s": 18, "Sb 5s": 1, "the rest": 7}, "states_at_the_fermi_level_per_eV_per_atom_of_its_element": {"Sn 5s": 0.082, "Sn 5p": 0.16, "Sb 5s": 0.01, "Sb 5p": 0.33, "P 3p": 0.19}}, "ground_state": {"method": "r²SCAN+rVV10", "program": "our DFT code", "energy_above_hull_meV_per_atom": 49, "magnetic_order": "none"}, "notes_on_the_results": {"notes": ["Part of Sn 5p lies far down, among the s bands, which pull its lower mark down to −10.6 eV, and can pull its centre too, which comes out at −3.98 eV, so neither is given as a value.", "Within 1.5 eV of the Fermi level the density of states, per eV and atom and averaged over about 0.1 eV, is highest (0.64) at +1.40 eV. Within 1.5 eV of the Fermi level it is lowest (0.22) at +0.30 eV."]}, "run_times": {"this_property": ["Our DFT code, r²SCAN+rVV10 single point with density of states (7 atoms, 10×10×10 k-mesh, 19×19×19 k-mesh for the density of states): 31 s on 16 vCPUs (AMD EPYC)."]}}